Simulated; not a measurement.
{"formula": "Na2CaCeF8", "space_group": "I-4m2", "property": "relaxed structure and formation energy", "method": {"name": "r²SCAN", "program": "dft", "known_error": "On oxides and halides in our tests, it missed measured formation enthalpies by 0.07 eV per atom and volumes by 1% on average. Its competing phases and elements may have used any of our builds. Put on one zero, their energies agreed within 0.13 meV per atom in nine of ten, but about one magnetic run in fifty ended in another state."}, "notes": ["A learned potential took the relaxation's first steps, and DFT finished it. No distortion of lower symmetry was looked for, except any that an order of spins or orbitals brings, so the crystal may be unstable against one.", "The hull is built from a list of measured and predicted phases of these elements, in the same method. Most of those were relaxed by a learned potential and then loosely by DFT, which in a few left the potential's cell as it was.", "A label such as Na1 counts that element's sites, in the structure's order.", "The formation energy is relative to bcc Na, fcc Ca, fcc Ce and F₂ molecules.", "Our list of phases has no other structure of this formula, so none was compared.", "The gap of a halide in r²SCAN is typically 25 to 35% too narrow, by our tests."], "values": {"formation_energy_eV_per_atom": -3.765, "energy_above_hull_meV_per_atom": 0, "cohesive_energy_eV_per_atom": 5.04, "band_gap_eV": 2.99, "gap_is_direct": false, "least_direct_gap_eV": 3.02, "density_g_per_cm3": 3.91, "volume_Å3_per_atom": 13.4, "magnetic_order": "none", "dimensions_of_bonding": 3, "is_polar": false, "nearest_neighbours_Å": {"Ce–F": 2.27, "Ca–F": 2.35, "Na–F": 2.4}, "neighbours": {"Na1": "8 F at 2.40 Å [NaF₈ cube]", "Na2": "8 F at 2.40 Å [NaF₈ cube]", "Ca": "8 F at 2.35 Å [CaF₈ cube]", "Ce": "8 F at 2.27 Å [CeF₈ cube]", "F": "1 Ce at 2.27 Å, 1 Ca at 2.35 Å and 2 Na at 2.40 Å"}, "shortest_distances_of_other_pairs_Å": {"Na–Na": 3.84, "Na–Ca": 3.84, "Na–Ce": 3.84, "Ca–Ce": 3.84}, "lowest_mixture_of_other_formulas": [{"formula": "Na2CeF6", "space_group": "P321", "share_of_atoms": 0.75, "formation_energy_eV_per_atom": -3.597, "structure_is_from": "the Materials Project"}, {"formula": "CaF2", "space_group": "Fm-3m", "share_of_atoms": 0.25, "formation_energy_eV_per_atom": -4.245, "structure_is_from": "the Materials Project"}], "energy_above_that_mixture_meV_per_atom": -6}, "structure": {"cell": {"a": 5.447, "c": 10.839}, "sites": [["Na", "2a", 0, 0, 0], ["Na", "2c", 0, 0.5, 0.25], ["Ca", "2b", 0, 0, 0.5], ["Ce", "2d", 0, 0.5, 0.75], ["F", "16j", 0.2358, 0.2566, 0.628]], "relaxed_in": "r²SCAN", "before_relaxation": {"source": "a calculated one from the Alexandria database", "space_group": "I-4m2", "cell": {"a": 5.533, "c": 10.962}, "sites": [["Na", "2a", 0, 0, 0], ["Na", "2c", 0, 0.5, 0.25], ["Ca", "2b", 0, 0, 0.5], ["Ce", "2d", 0, 0.5, 0.75], ["F", "16j", 0.2335, 0.2576, 0.6284]]}}, "notes_on_the_results": {"notes": ["Through its 8 F, each Na shares edges with 4 Na, 4 Ca and 4 Ce. Through its 8 F, Ca shares edges with 8 Na and 4 Ce. Through its 8 F, Ce shares edges with 8 Na and 4 Ca.", "The relaxed crystal is itself among the listed phases, one from Alexandria.", "No moments survive from a start with parallel spins.", "The band gap is indirect, from Γ to the zone-boundary point k = (0.5, 0, 0.5). The least direct gap lies at Γ. Here k is in the reciprocal axes of the conventional cell."]}, "run_times": {"relaxation_and_ground_state": ["The learned potential PET-MAD, first guess at the structure, which DFT may not use (12 atoms): 19 s on 4 vCPUs (AMD EPYC).", "r²SCAN single point, 2 runs (12 atoms): 9 s (75 k-points, spin-polarised) and 11 s (245 k-points) on 4 vCPUs (AMD EPYC).", "r²SCAN relaxation (12 atoms, 75 k-points, 5 steps): 12 s on 4 vCPUs (Intel Xeon).", "r²SCAN single point with band energies, 2 runs (12 atoms, 75 k-points): 16 s (bands at 33 k-points) and 17 s (bands at 62 k-points) on 4 vCPUs.", "Together these used 5.6 vCPU-minutes."]}}